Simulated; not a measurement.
{"series": "The ions of MoOₙCl2, in the gas", "what_changes": "the number of O ligands, n", "about": "These values are gathered from the members' own records, and the series may have further members that aren't given here. A pair of members is compared in the methods that have both. The methods disagree on it if two put it in opposite orders, each by more than any stated margin, and it's otherwise too close to tell if one is within that margin. Signs are counted likewise. A percentage is null where the mean size is within the margin. Agreement between methods doesn't show that they're right.", "quantities": [{"quantity": "the vertical ionisation energy, in eV", "methods_and_checks": ["Single points in PySCF, in a triple-zeta basis with diffuse functions (quadruple zeta for CCSD(T)), on ωB97X-D3(BJ) structures, with a shared spin–orbit shift and, unless the value is vertical, zero-point energy. A member may never have been made. The check that follows covers only the members that are marked as within it. On 24 measured vertical ionisation energies of transition metals' compounds (d⁰ and d¹⁰ halides and oxides, metallocenes and two carbonyls), ωB97M-V is off by a mean of 0.22 eV (2.3%), which passes the limit of 5% that was set beforehand, as do its trends."], "members": [{"member": "MoCl2", "ωB97M-V": 8.88, "PBE0-D3(BJ)": 8.83, "r²SCAN-D4": 8.67, "B2GP-PLYP-D3(BJ)": 8.73, "CCSD(T)": 8.78}, {"member": "MoOCl2", "ωB97M-V": 9.66, "PBE0-D3(BJ)": 9.53, "r²SCAN-D4": 9.23, "B2GP-PLYP-D3(BJ)": 9.29, "CCSD(T)": 9.41}, {"member": "MoO2Cl2", "note": "In the reference determinant of B2GP-PLYP-D3(BJ), MoO2Cl2⁺ at the neutral's structure is a mixture of spins (⟨S²⟩ is 0.96, against 0.75 for a pure doublet), which makes B2GP-PLYP-D3(BJ) less sure.", "ωB97M-V": 12.05, "PBE0-D3(BJ)": 11.82, "r²SCAN-D4": 11.64, "B2GP-PLYP-D3(BJ)": 12.54, "CCSD(T)": 12.18}], "agreement": {"margin": 0.05, "all methods": {"on_each_member's_sign": {"agree": 3, "disagree": 0}, "on_each_pair's_order": {"agree": 3, "disagree": 0}}, "PBE0-D3(BJ) against ωB97M-V": {"on_each_member's_sign": {"agree": 3, "disagree": 0}, "on_each_pair's_order": {"agree": 3, "disagree": 0}, "mean_difference": -0.137, "mean_absolute_difference_as_percent_of_the_mean_size": 1.3, "mean_absolute_difference_in_changes_between_members_as_percent_of_their_mean_size": 5.7}, "r²SCAN-D4 against ωB97M-V": {"on_each_member's_sign": {"agree": 3, "disagree": 0}, "on_each_pair's_order": {"agree": 3, "disagree": 0}, "mean_difference": -0.35, "mean_absolute_difference_as_percent_of_the_mean_size": 3.4, "mean_absolute_difference_in_changes_between_members_as_percent_of_their_mean_size": 6.9}, "B2GP-PLYP-D3(BJ) against ωB97M-V": {"on_each_member's_sign": {"agree": 3, "disagree": 0}, "on_each_pair's_order": {"agree": 3, "disagree": 0}, "mean_difference": -0.01, "mean_absolute_difference_as_percent_of_the_mean_size": 3.3, "mean_absolute_difference_in_changes_between_members_as_percent_of_their_mean_size": 27.1}, "CCSD(T) against ωB97M-V": {"on_each_member's_sign": {"agree": 3, "disagree": 0}, "on_each_pair's_order": {"agree": 3, "disagree": 0}, "mean_difference": -0.0733, "mean_absolute_difference_as_percent_of_the_mean_size": 1.6, "mean_absolute_difference_in_changes_between_members_as_percent_of_their_mean_size": 12.0}}}, {"quantity": "the adiabatic ionisation energy, in eV", "methods_and_checks": ["Single points in PySCF, in a triple-zeta basis with diffuse functions (quadruple zeta for CCSD(T)), on ωB97X-D3(BJ) structures, with a shared spin–orbit shift and, unless the value is vertical, zero-point energy. A member may never have been made. Each ion has the lowest form that any start reached. Other isomers weren't searched for, and may lie lower. The check that follows covers only the members that are marked as within it. On 23 measured adiabatic ionisation energies of transition metals' compounds (small oxides, carbonyls, Cp compounds and three monofluorides), ωB97M-V is off by a mean of 0.22 eV (2.9%), which passes the limit of 5% that was set beforehand, as do its trends."], "members": [{"member": "MoCl2", "ωB97M-V": 8.69, "PBE0-D3(BJ)": 8.64, "r²SCAN-D4": 8.52, "B2GP-PLYP-D3(BJ)": 8.56, "CCSD(T)": 8.62}, {"member": "MoOCl2", "ωB97M-V": 9.34, "PBE0-D3(BJ)": 9.2, "r²SCAN-D4": 8.97, "B2GP-PLYP-D3(BJ)": 9.02, "CCSD(T)": 9.2}, {"member": "MoO2Cl2", "ωB97M-V": 11.66, "PBE0-D3(BJ)": 11.48, "r²SCAN-D4": 11.37, "B2GP-PLYP-D3(BJ)": 11.96, "CCSD(T)": 11.8}], "agreement": {"margin": 0.05, "all methods": {"on_each_member's_sign": {"agree": 3, "disagree": 0}, "on_each_pair's_order": {"agree": 3, "disagree": 0}}, "PBE0-D3(BJ) against ωB97M-V": {"on_each_member's_sign": {"agree": 3, "disagree": 0}, "on_each_pair's_order": {"agree": 3, "disagree": 0}, "mean_difference": -0.123, "mean_absolute_difference_as_percent_of_the_mean_size": 1.2, "mean_absolute_difference_in_changes_between_members_as_percent_of_their_mean_size": 4.4}, "r²SCAN-D4 against ωB97M-V": {"on_each_member's_sign": {"agree": 3, "disagree": 0}, "on_each_pair's_order": {"agree": 3, "disagree": 0}, "mean_difference": -0.277, "mean_absolute_difference_as_percent_of_the_mean_size": 2.8, "mean_absolute_difference_in_changes_between_members_as_percent_of_their_mean_size": 6.7}, "B2GP-PLYP-D3(BJ) against ωB97M-V": {"on_each_member's_sign": {"agree": 3, "disagree": 0}, "on_each_pair's_order": {"agree": 3, "disagree": 0}, "mean_difference": -0.05, "mean_absolute_difference_as_percent_of_the_mean_size": 2.5, "mean_absolute_difference_in_changes_between_members_as_percent_of_their_mean_size": 20.9}, "CCSD(T) against ωB97M-V": {"on_each_member's_sign": {"agree": 3, "disagree": 0}, "on_each_pair's_order": {"agree": 3, "disagree": 0}, "mean_difference": -0.0233, "mean_absolute_difference_as_percent_of_the_mean_size": 1.2, "mean_absolute_difference_in_changes_between_members_as_percent_of_their_mean_size": 9.4}}}, {"quantity": "the adiabatic electron affinity, in eV", "methods_and_checks": ["Single points in PySCF, in a triple-zeta basis with diffuse functions (quadruple zeta for CCSD(T)), on ωB97X-D3(BJ) structures, with a shared spin–orbit shift and, unless the value is vertical, zero-point energy. A member may never have been made. Each ion has the lowest form that any start reached. Other isomers weren't searched for, and may lie lower. The check that follows covers only the members that are marked as within it. On 36 measured adiabatic electron affinities of transition metals' compounds (mostly oxides and carbonyls, with only two halides), ωB97M-V is off by a mean of 0.20 eV (9.8%), which passes the limit of 12% that was set beforehand, as do its trends."], "members": [{"member": "MoCl2", "ωB97M-V": 2.35, "PBE0-D3(BJ)": 2.38, "r²SCAN-D4": 2.34, "B2GP-PLYP-D3(BJ)": 2.36, "CCSD(T)": 2.45}, {"member": "MoOCl2", "ωB97M-V": 2.21, "PBE0-D3(BJ)": 1.97, "r²SCAN-D4": 1.91, "B2GP-PLYP-D3(BJ)": 2.07, "CCSD(T)": 2.15}, {"member": "MoO2Cl2", "ωB97M-V": 2.79, "PBE0-D3(BJ)": 2.6, "r²SCAN-D4": 2.4, "B2GP-PLYP-D3(BJ)": 2.38, "CCSD(T)": 2.57}], "agreement": {"margin": 0.05, "all methods": {"on_each_member's_sign": {"agree": 3, "disagree": 0}, "on_each_pair's_order": {"agree": 2, "disagree": 0, "too_close_to_tell": 1}}, "PBE0-D3(BJ) against ωB97M-V": {"on_each_member's_sign": {"agree": 3, "disagree": 0}, "on_each_pair's_order": {"agree": 3, "disagree": 0}, "mean_difference": -0.133, "mean_absolute_difference_as_percent_of_the_mean_size": 6.3, "mean_absolute_difference_in_changes_between_members_as_percent_of_their_mean_size": 46.6}, "r²SCAN-D4 against ωB97M-V": {"on_each_member's_sign": {"agree": 3, "disagree": 0}, "on_each_pair's_order": {"agree": 3, "disagree": 0}, "mean_difference": -0.233, "mean_absolute_difference_as_percent_of_the_mean_size": 9.5, "mean_absolute_difference_in_changes_between_members_as_percent_of_their_mean_size": 65.5}, "B2GP-PLYP-D3(BJ) against ωB97M-V": {"on_each_member's_sign": {"agree": 3, "disagree": 0}, "on_each_pair's_order": {"agree": 2, "disagree": 0, "too_close_to_tell": 1}, "mean_difference": -0.18, "mean_absolute_difference_as_percent_of_the_mean_size": 7.6, "mean_absolute_difference_in_changes_between_members_as_percent_of_their_mean_size": 72.4}, "CCSD(T) against ωB97M-V": {"on_each_member's_sign": {"agree": 3, "disagree": 0}, "on_each_pair's_order": {"agree": 3, "disagree": 0}, "mean_difference": -0.06, "mean_absolute_difference_as_percent_of_the_mean_size": 5.2, "mean_absolute_difference_in_changes_between_members_as_percent_of_their_mean_size": 55.2}}}, {"quantity": "the peak of the total cross section for ionisation by electrons, in Å²", "methods_and_checks": ["The binary-encounter-Bethe (BEB) model, on PySCF's Hartree–Fock orbitals with its threshold moved to DFT's ionisation energy, or on G₀W₀'s levels from ωB97X-D3(BJ). Both have core potentials beyond Ne. On 1 measured peak cross section of a transition metal's compound, BEB on Hartree–Fock's levels is off by 0.30 Å² (2.0%), but that is too few to judge."], "members": [{"member": "MoCl2", "BEB on Hartree–Fock's levels": 11.1, "BEB on G₀W₀'s levels": 12.7}, {"member": "MoOCl2", "BEB on Hartree–Fock's levels": 11.0, "BEB on G₀W₀'s levels": 12.8}, {"member": "MoO2Cl2", "BEB on Hartree–Fock's levels": 11.4, "BEB on G₀W₀'s levels": 13.3}], "agreement": {"BEB on G₀W₀'s levels against BEB on Hartree–Fock's levels": {"on_each_member's_sign": {"agree": 3, "disagree": 0}, "on_each_pair's_order": {"agree": 2, "disagree": 1}, "mean_difference": 1.77, "mean_absolute_difference_as_percent_of_the_mean_size": 15.8, "mean_absolute_difference_in_changes_between_members_as_percent_of_their_mean_size": 75.0}}}, {"quantity": "the mean static electronic polarisability, in Å³", "methods_and_checks": ["ωB97M-V without its VV10 term, in PySCF, with all electrons in x2c-TZVPPall and diffuse functions. The polarisability is the electronic part alone, from the dipole in small static fields. The check that follows covers only the members that are marked as within it. On 16 measured polarisabilities (of hydrides, halides, three metallocenes and OsO4), ωB97M-V is off by a mean of 0.31 Å³ (3.6%), which passes the limit of 6% that was set beforehand, as do its trends."], "members": [{"member": "MoCl2", "ωB97M-V": 10.7}, {"member": "MoOCl2", "ωB97M-V": 10.3}, {"member": "MoO2Cl2", "ωB97M-V": 10.6}]}]}